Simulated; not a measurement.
{"formula": "Sr6Bi2Al12O27", "space_group": "R3", "property": "relaxed structure and formation energy", "method": {"name": "r²SCAN", "program": "our DFT code", "known_error": "On oxides and halides in our tests, it missed measured formation enthalpies by 0.07 eV per atom and volumes by 1% on average. Its competing phases and elements may have used any of our builds. Put on one zero, their energies agreed within 0.13 meV per atom in nine of ten, but about one magnetic run in fifty ended in another state."}, "notes": ["A learned potential took the relaxation's first steps, and DFT finished it. No distortion of lower symmetry was looked for, except any that an order of spins or orbitals brings, so the crystal may be unstable against one.", "The values with spin–orbit coupling rest on a further run, with no atom moved. All the others leave it out. In our tests on six compounds, our DFT code and VASP differed by 0.01 eV per atom on average in the coupling's effect on the formation energy.", "The hull is built from a list of measured and predicted phases of these elements, in the same method. Most of those were relaxed by a learned potential and then loosely by DFT, which in a few left the potential's cell as it was.", "Without spin–orbit coupling, which lowers free atoms of Tl, Pb, Bi and Po, the cohesive energy is too high.", "A label such as Sr1 counts that element's sites, in the structure's order.", "The formation energy is relative to fcc Sr (ferromagnetic in r²SCAN, unlike the real metal; the moments lower that metal by about 8 meV per Sr atom), rhombohedral Bi, fcc Al and O₂ molecules.", "Our list of phases has no other structure of this formula, so none was compared.", "The relaxed crystal is itself among the listed phases, one from the Materials Project.", "With spin–orbit coupling a gap in r²SCAN is usually too narrow, so it needn't be nearer the real one than the gap without."], "caution": "Some of these results are doubtful; see the notes after them.", "structure": {"cell": {"a": 17.777, "c": 7.138}, "sites": [["Sr", "9b", 0.0815, 0.5201, 0], ["Sr", "9b", 0.1923, 0.7762, 0.8184], ["Bi", "3a", 0, 0, 0.0124], ["Bi", "3a", 0, 0, 0.4345], ["Al", "9b", 0.0202, 0.2809, 0.9578], ["Al", "9b", 0.0721, 0.686, 0.1866], ["Al", "9b", 0.0775, 0.878, 0.7805], ["Al", "9b", 0.1959, 0.0772, 0.7059], ["O", "9b", 0.0138, 0.7322, 0.2828], ["O", "9b", 0.0287, 0.1475, 0.6342], ["O", "9b", 0.0554, 0.593, 0.3053], ["O", "9b", 0.062, 0.3841, 0.8606], ["O", "9b", 0.0765, 0.5147, 0.6252], ["O", "9b", 0.0912, 0.0027, 0.2268], ["O", "9b", 0.1303, 0.391, 0.5082], ["O", "9b", 0.1499, 0.1226, 0.8608], ["O", "9b", 0.1836, 0.7649, 0.1881]], "relaxed_in": "r²SCAN", "before_relaxation": {"source": "a calculated one from the Materials Project", "space_group": "R3", "cell": {"a": 17.769, "c": 7.141}, "sites": [["Sr", "9b", 0.0818, 0.5202, 0], ["Sr", "9b", 0.1923, 0.7761, 0.818], ["Bi", "3a", 0, 0, 0.013], ["Bi", "3a", 0, 0, 0.4363], ["Al", "9b", 0.0203, 0.2808, 0.9578], ["Al", "9b", 0.0722, 0.6861, 0.1862], ["Al", "9b", 0.0774, 0.8781, 0.7802], ["Al", "9b", 0.1958, 0.0771, 0.7054], ["O", "9b", 0.0137, 0.7321, 0.2828], ["O", "9b", 0.0287, 0.147, 0.6337], ["O", "9b", 0.0557, 0.5933, 0.3051], ["O", "9b", 0.062, 0.3839, 0.8602], ["O", "9b", 0.0768, 0.515, 0.6249], ["O", "9b", 0.0921, 0.0036, 0.2275], ["O", "9b", 0.1303, 0.3911, 0.5078], ["O", "9b", 0.1494, 0.1221, 0.8601], ["O", "9b", 0.1837, 0.7652, 0.1881]]}}, "values": {"formation_energy_eV_per_atom": -3.126, "energy_above_hull_meV_per_atom": 0, "cohesive_energy_eV_per_atom": 6.0, "band_gap_eV": 4.02, "gap_is_direct": true, "least_direct_gap_eV": 4.02, "density_g_per_cm3": 4.33, "volume_Å3_per_atom": 13.86, "magnetic_order": "none", "formation_energy_with_spin_orbit_eV_per_atom": -3.109, "band_gap_with_spin_orbit_eV": 3.47, "least_direct_gap_with_spin_orbit_eV": 3.47, "dimensions_of_bonding": 3, "is_polar": true, "nearest_neighbours_Å": {"Al–O": 1.74, "Bi–O": 2.18, "Sr–O": 2.47}, "neighbours": {"Sr1 and Sr2": "8 O at 2.47 to 2.89 Å", "Bi1": "6 O (3 at 2.21 and 3 at 2.69 Å) [distorted BiO₃ trigonal pyramid]", "Bi2": "6 O (3 at 2.18 and 3 at 2.80 Å) [BiO₃ trigonal pyramid]", "Al1, Al2, Al3 and Al4": "4 O at 1.74 to 1.79 Å [AlO₄ tetrahedron, angles 103 to 117°]", "O1, O3, O4, O5, O7 and O9": "2 Al at 1.74 to 1.77 Å (124 to 126° apart) and 2 Sr at 2.47 to 2.89 Å", "O2 and O8": "2 Al at 1.76 to 1.79 Å (121 to 124° apart), 1 Sr at 2.65 to 2.72 Å and 1 Bi at 2.69 to 2.80 Å", "O6": "2 Bi at 2.18 and 2.21 Å (87° apart) and 2 Sr at 2.67 and 2.72 Å"}, "shortest_distances_of_other_pairs_Å": {"Bi–Bi": 3.01, "Al–Al": 3.08, "Sr–Al": 3.24, "Bi–Al": 3.51, "Sr–Bi": 3.96}, "lowest_mixture_of_other_formulas": [{"formula": "SrAl2O4", "space_group": "P2_1", "share_of_atoms": 0.447, "formation_energy_eV_per_atom": -3.323, "structure_is_from": "the Materials Project"}, {"formula": "Sr2Al6O11", "space_group": "Pnnm", "share_of_atoms": 0.404, "formation_energy_eV_per_atom": -3.332, "structure_is_from": "the Materials Project"}, {"formula": "SrBi2O4", "space_group": "C2/m", "share_of_atoms": 0.149, "formation_energy_eV_per_atom": -1.855, "structure_is_from": "the Materials Project"}], "energy_above_that_mixture_meV_per_atom": -18}, "notes_on_the_results": {"notes": ["Through its 8 O, each Sr shares edges with 3 Sr, 1 Bi and 5 Al, and corners with 1 Sr, 1 Bi and 4 Al. Through its 6 O, each Bi shares a face with 1 Bi, edges with 3 Sr, and corners with 3 Sr and 6 Al. Through their 4 O, Al1 and Al2 each share edges with 3 Sr, and corners with 2 Sr and 4 Al (Al–O–Al 124 to 126°). Through their 4 O, Al3 and Al4 each share edges with 2 Sr, and corners with 2 Sr, 2 Bi and 4 Al (Al–O–Al 121 to 126°).", "No moments survive from a start with parallel spins.", "The band gap is direct, at the zone-boundary point k = (0.5, 0.5, 0). The valence bands are as high at Γ, to within 0.01 eV. Here k is in the reciprocal axes of the conventional cell.", "Its band edges weren't searched for again with spin–orbit coupling, so its gap with that may be too wide.", "Without spin–orbit coupling, a wide gap in r²SCAN of an oxide of Bi is typically within about 10% of the measured edge of absorption."]}, "run_times": {"relaxation_and_ground_state": ["The learned potential PET-MAD, first guess at the structure, which DFT may not use (47 atoms): 29 s on 4 vCPUs (AMD EPYC).", "Our DFT code, r²SCAN single point, 3 runs (47 atoms): from 15 s (3×3×3 k-mesh) to 28 s (112 k-points) on 16 vCPUs (AMD EPYC), summing to 62 s.", "Our DFT code, r²SCAN relaxation (47 atoms, 16 k-points, 6 steps): 21 s on 16 vCPUs (AMD EPYC).", "Our DFT code, r²SCAN single point with band energies, 2 runs (47 atoms, 16 k-points): 21 s (bands at 12 k-points) and 30 s (bands at 32 k-points) on 16 vCPUs (AMD EPYC).", "Our DFT code, r²SCAN+SOC single point with band energies (47 atoms, 3×3×3 k-mesh, bands at 8 k-points): 50 s on 16 vCPUs (AMD EPYC).", "Together these used 51 vCPU-minutes."]}}